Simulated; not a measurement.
{"formula": "Sr2GaGeSe5", "space_group": "Cmc2_1", "property": "relaxed structure and formation energy", "method": {"name": "r²SCAN+rVV10", "program": "dft"}, "notes": ["A learned potential took the relaxation's first steps, and DFT finished it. No distortion of lower symmetry was looked for, except any that an order of spins or orbitals brings, so the crystal may be unstable against one.", "The hull is built from a list of measured and predicted phases of these elements, in the same method. Most of those were relaxed by a learned potential and then loosely by DFT, which in a few left the potential's cell as it was.", "The states at the Fermi level are averaged over about 0.1 eV.", "A label such as Sr1 counts that element's sites, in the structure's order.", "Our list of phases has no other structure of this formula, so none was compared."], "caution": "Some of these results are doubtful; see the notes after them.", "structure": {"cell": {"a": 3.999, "b": 18.629, "c": 12.335}, "sites": [["Sr", "4a", 0, 0.1113, 0], ["Sr", "4a", 0, 0.1235, 0.3791], ["Ga", "4a", 0, 0.4339, 0.2341], ["Ge", "4a", 0, 0.2251, 0.6567], ["Se", "4a", 0, 0.0453, 0.6253], ["Se", "4a", 0, 0.2786, 0.0136], ["Se", "4a", 0, 0.3106, 0.305], ["Se", "4a", 0, 0.3546, 0.6861], ["Se", "4a", 0, 0.4978, 0.4001]], "relaxed_in": "r²SCAN+rVV10", "before_relaxation": {"source": "a calculated one from the Alexandria database", "space_group": "Cmc2_1", "cell": {"a": 4.035, "b": 18.993, "c": 12.486}, "sites": [["Sr", "4a", 0, 0.1112, 0], ["Sr", "4a", 0, 0.1218, 0.3772], ["Ga", "4a", 0, 0.4335, 0.2315], ["Ge", "4a", 0, 0.225, 0.6539], ["Se", "4a", 0, 0.0458, 0.6214], ["Se", "4a", 0, 0.2777, 0.0093], ["Se", "4a", 0, 0.3114, 0.3026], ["Se", "4a", 0, 0.3543, 0.6849], ["Se", "4a", 0, 0.4969, 0.3982]]}}, "values": {"formation_energy_eV_per_atom": -1.292, "energy_above_hull_meV_per_atom": 79, "cohesive_energy_eV_per_atom": 4.01, "band_gap_eV": 0.0, "states_at_fermi_level_per_eV_per_atom": 0.34, "unenhanced_sommerfeld_coefficient_mJ_per_K2_per_mol_of_atoms": 0.81, "density_g_per_cm3": 5.15, "volume_Å3_per_atom": 25.53, "magnetic_order": "ferromagnetic", "kind_of_order_is_decided_in_this_method": false, "net_moment_μB_per_formula_unit": 0.28, "dimensions_of_bonding": 3, "is_polar": true, "nearest_neighbours_Å": {"Ga–Se": 2.37, "Ge–Se": 2.44, "Sr–Se": 3.09}, "neighbours": {"Sr1 and Sr2": "8 Se at 3.09 to 3.60 Å", "Ga": "4 Se (1 at 2.37, 2 at 2.44 and 1 at 2.46 Å) [GaSe₄ tetrahedron, angles 99 to 113°]", "Ge": "5 Se (1 at 2.44, 2 at 2.67 and 2 at 2.79 Å) [GeSe₅ square pyramid]", "Se1": "2 Ga at 2.44 Å (110° apart) and 2 Sr at 3.30 and 3.37 Å", "Se2": "2 Ge at 2.67 Å (97° apart) and 3 Sr (1 at 3.12 and 2 at 3.18 Å)", "Se3": "1 Ga at 2.46 Å, 2 Ge at 2.79 Å and 3 Sr (2 at 3.45 and 1 at 3.60 Å)", "Se4": "1 Ge at 2.44 Å and 4 Sr (2 at 3.11 and 2 at 3.14 Å)", "Se5": "1 Ga at 2.37 Å and 4 Sr (2 at 3.09 and 2 at 3.11 Å)"}, "shortest_distances_of_other_pairs_Å": {"Ga–Ge": 3.7, "Sr–Ge": 3.91, "Sr–Ga": 3.93, "Sr–Sr": 4.0, "Ga–Ga": 4.0, "Ge–Ge": 4.0}, "lowest_mixture_of_other_formulas": [{"formula": "Sr2Ge2Se5", "space_group": "P2_1/c", "share_of_atoms": 0.5, "formation_energy_eV_per_atom": -1.252, "structure_is_from": "the Materials Project"}, {"formula": "SrGa2Se4", "space_group": "Fddd", "share_of_atoms": 0.389, "formation_energy_eV_per_atom": -1.235, "structure_is_from": "OQMD"}, {"formula": "SrSe", "space_group": "Fm-3m", "share_of_atoms": 0.111, "formation_energy_eV_per_atom": -2.388, "structure_is_from": "the Materials Project"}], "energy_above_that_mixture_meV_per_atom": 79}, "notes_on_the_results": {"notes": ["Through its 8 Se, Sr1 shares faces with 3 Sr, edges with 3 Sr, 2 Ga and 3 Ge, and corners with 4 Sr, 2 Ga and 2 Ge. Through its 8 Se, Sr2 shares faces with 3 Sr, edges with 3 Sr and 3 Ge, and corners with 4 Sr, 5 Ga and 2 Ge. Through its 4 Se, Ga shares edges with 2 Sr, and corners with 7 Sr, 2 Ga (Ga–Se–Ga 110°) and 2 Ge. Through its 5 Se, Ge shares edges with 6 Sr and 2 Ge, and corners with 4 Sr and 2 Ga.", "The formation energy is relative to fcc Sr (ferromagnetic in r²SCAN+rVV10, unlike the real metal; the moments lower that metal by about 8 meV per Sr atom), α-Ga, diamond Ge and trigonal Se.", "The magnetic order is undecided, since the lowest states are too close to rank with confidence. DFT often gives a metal weak moments that the real one lacks, so this one's may not be real."], "on_the_method": {"known_error": "On compounds with a large volume per atom in our tests, it missed measured formation enthalpies by 0.06 eV per atom and volumes by 1.7% on average. Its competing phases and elements may have used any of our builds. Put on one zero, their energies agreed within 0.13 meV per atom in nine of ten, but about one magnetic run in fifty ended in another state."}}, "run_times": {"relaxation_and_ground_state": ["The learned potential PET-MAD, first guess at the structure, which DFT may not use (18 atoms): 13 s on 4 vCPUs (AMD EPYC).", "r²SCAN+rVV10 single point (18 atoms, 20 k-points, spin-polarised): 34 s on 4 vCPUs (AMD EPYC).", "r²SCAN+rVV10 single point, 8 runs: from 16 s (18 atoms, 80 k-points, light settings) to 62 s (18 atoms, 240 k-points, spin-polarised) on 16 vCPUs (AMD EPYC), summing to 4.7 min.", "r²SCAN+rVV10 relaxation (18 atoms, 80 k-points, spin-polarised, 7 steps): 77 s on 16 vCPUs (AMD EPYC).", "r²SCAN+rVV10 single point with band energies (18 atoms, 240 k-points, bands at 118 k-points, spin-polarised): 99 s on 16 vCPUs (AMD EPYC).", "Together these used 2.1 vCPU-hours."]}}